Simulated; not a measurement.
{"formula": "Tl3CuNb2Se12", "space_group": "P2_1/c", "property": "the band gap as a Kohn–Sham gap plus an explicit derivative discontinuity", "method": {"name": "the GLLB-SC potential, starting from the crystal as relaxed in r²SCAN+rVV10", "program": "GPAW 26.7.0", "run_in": "GLLB-SC", "in_general": "Kuisma and colleagues' potential (2010) models exact exchange, and jumps when an electron is added. It runs self-consistently on the ground state's structure, in any antiferromagnetic order, without spin–orbit coupling. Against measured gaps (Tran and Blaha's list, 2017), at measured cells, ours err by 0.35 eV without bias for 29 common s–p semiconductors. They average 0.8 eV too high for 19 wide-gap insulators, and 0.9 too low for four copper(I) compounds. GPAW gives the levels and the discontinuity, and our own scripts find the band edges. Any check in JDFTx uses pseudopotentials from an atomic solver of our own, since it can't read GPAW's files."}, "structure": {"cell": {"a": 9.583, "b": 13.257, "c": 16.919, "beta": 117.73}, "sites": [["Tl", "4e", 0.1108, 0.0908, 0.2341], ["Tl", "4e", 0.2436, 0.5778, 0.9962], ["Tl", "4e", 0.3287, 0.1175, 0.8513], ["Cu", "4e", 0.1073, 0.188, 0.4279], ["Nb", "4e", 0.216, 0.7251, 0.2212], ["Nb", "4e", 0.4083, 0.2235, 0.5839], ["Se", "4e", 0.0032, 0.6407, 0.6309], ["Se", "4e", 0.0007, 0.1116, 0.0167], ["Se", "4e", 0.0615, 0.7059, 0.7992], ["Se", "4e", 0.0824, 0.564, 0.1585], ["Se", "4e", 0.1276, 0.2285, 0.573], ["Se", "4e", 0.3325, 0.7209, 0.6189], ["Se", "4e", 0.3512, 0.6587, 0.3947], ["Se", "4e", 0.3626, 0.6019, 0.8239], ["Se", "4e", 0.3606, 0.158, 0.4379], ["Se", "4e", 0.394, 0.0834, 0.0632], ["Se", "4e", 0.3895, 0.0662, 0.6698], ["Se", "4e", 0.4964, 0.6784, 0.2456]], "relaxed_in": "r²SCAN+rVV10", "starting_structure": "a measured one from the Crystallography Open Database"}, "values": {"band_gap_in_GLLB-SC_in_eV": 1.77, "excess_of_the_least_direct_gap_over_the_band_gap_in_GLLB-SC_in_eV": 0.02}, "notes_on_the_results": {"notes": ["Band gap in GLLB-SC, by GPAW, on the structure that r²SCAN+rVV10 gave: 1.77 eV, indirect, from a point near k = (0, 0.28, 0) to a point near k = (0.5, 0.45, 0). The least direct gap is 1.78 eV, at Γ. Here k is in the reciprocal axes of the conventional cell.", "The Kohn–Sham levels lie 1.25 eV apart, and the derivative discontinuity raises the empty ones by 0.52 eV.", "Band gap in r²SCAN+rVV10 itself, by our DFT code in the ground state: 1.16 eV, indirect, from a point near k = (0, 0.33, 0) to a point near k = (0.5, 0.45, 0)."]}, "run_times": {"this_calculation": ["GPAW, GLLB-SC ground state and band-edge search (72 atoms, 6 k-points): 17 h on 32 vCPUs (Intel Xeon)."]}}